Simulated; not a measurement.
{"material": "Nb₃In on AlGaN₂(0001)", "family": "contacts to nitride semiconductors", "design": {"semiconductor": "AlGaN2", "face": "(0001)", "contact": "Nb3In"}, "name": "Nb₃In on AlGaN₂(0001)", "semiconductor": "AlGaN2", "semiconductor_face": "(0001)", "contact": "Nb3In", "contact_structure": "relaxed from COD 1538629", "contact_space_group": "Pm-3n", "spin": "none, so any magnetic order is left out", "terminating_element": null, "segregated_element": null, "method": "Periodic cells of alternating semiconductor and contact, each with two interfaces and its own orientation of the contact, which takes the strain. The learned potential PET-MAD chose each cell's endings and arrangement. Our DFT code then relaxed all but the semiconductor's middle in r²SCAN (PAW, 480 eV). A barrier joins r²SCAN's Fermi level to the bulk's HSE06 band edges through the electrostatic potential in that middle, with spin–orbit coupling in the valence edge. It is the named face's, and the interface energy is the mean of that face's and the opposite one's. The interface energy is against the bulk semiconductor and the strained contact, whose strain energy is the learned potential's, at the chemical potentials given, which are in the middle of any range that is left free, and against the pure element for any added atoms. That with no reservoir has each cell at the potentials that favour it least, of those that the two crystals allow with the difference between the two mixed elements held as given. A relaxation has settled once its forces are under 0.12 eV/Å and the next step promises under 0.03 eV, or once they are under 0.35 eV/Å and two steps have gained under 0.03 eV.", "check_against_measurements": {"summary": "This method failed its comparison with measurements on such contacts. Against published electron barriers of 13 contacts on GaN and AlN, it was 1.16 eV off (root mean square), though studies of n-type and p-type layers differ by more than that among themselves. Within one study, the difference between two contacts was 1.00 eV off, which is worse than the 0.42 eV of predicting none. AlGaN₂, BN, most compounds and interface energies are unchecked. That comparison came before the search was made to favour stoichiometric faces, and a rerun of most of its cases was still worse than predicting none. The calculated gaps of GaN and AlN are 3.15 and 5.61 eV, against a measured 3.43 (Liu et al., MRS Proceedings) and 6.02 (Physical Review B 82, 075208, 2010). So these values are this method's, and aren't known to be a real contact's.", "properties": {}}, "notes": ["across this face the ordered alloy is a stack of pure planes, and each face is tried with only three of its four endings, so which parent compound's layer the contact meets, and a surplus of up to a plane, needn't be a preference", "on this polar face the barrier is rough, as the potential's slope in the semiconductor's middle is followed in a straight line to the face", "every interface is clean and at 0 K; the search lets the outer 3 to 4 Å of each crystal mix, which for a reactive metal can take up most or all of the contact, as that may be only 11 Å thick", "the search is short and can miss the lowest arrangement, and the barriers have no image lowering or band bending", "the k-mesh is shifted to leave out the zone's centre, so states at a band's very edge aren't sampled; a negative barrier means that the Fermi level lies in the band, and its size is rough", "VASP supplied the band edges' small steps from the k-mesh to the true extrema, and the spin–orbit shift", "the two mixed elements' chemical potentials differ as the energies of formation of AlN and GaN do, or as nearly as the contact allows", "in choosing the cells, any more or less N than a stoichiometric face has was priced at whichever end of the semiconductor's range of chemical potentials favours it least", "AlGaN₂ is an ordered crystal, which stands for the alloy with equal parts", "the search could add or remove outer atoms, so the element that meets the contact needn't be the one that usually ends this face"], "caution": "Some of these results are doubtful; see the notes after them.", "electron_barrier_eV": 1.19, "hole_barrier_eV": 2.99, "hse06_band_gap_eV": 4.18, "interface_energy_J_per_m2": 0.19, "interface_energy_with_no_reservoir_J_per_m2": 0.89, "values_are": "means over the cells", "cells_without_a_result": 0, "barrier_standard_error_eV": 0.27, "barrier_standard_error_is": "from the 0.27 eV by which such a contact's cells usually scatter", "chemical_potentials_against_the_elements_eV": {"Al": -2.6, "Ga": -0.65, "N": -0.65, "Nb": -0.03, "In": -0.1}, "cells": [{"contact_face": "(210)", "contact_strains_percent": [6.0, 2.6], "area_angstrom2": 68.5, "formula": "Al32Ga40In11N81Nb37", "electron_barrier_eV": 1.19, "hole_barrier_eV": 2.99, "interface_energy_J_per_m2": 0.19, "rough_electron_barrier_at_the_opposite_face_eV": 1.23, "k_mesh": [6, 2, 1], "largest_force_eV_per_angstrom": 0.085, "relaxation_settled": true, "thickest_mixed_layer_angstrom": 1.9, "contact_atoms": 48, "contact_atoms_over_3.6_angstrom_from_the_semiconductors": 22, "structure_from_the_learned_potential": {"lattice_angstrom": [[0.0, 5.448, 0.0], [-12.582, 0.0, 0.0], [-2.201, -2.368, 37.822]], "species": ["Nb", "Nb", "In", "Nb", "Nb", "Nb", "Nb", "In", "N", "Nb", "In", "Nb", "Nb", "Nb", "Nb", "Nb", "N", "N", "N", "N", "N", "N", "N", "N", "Ga", "Ga", "Ga", "Ga", "Ga", "Ga", "Ga", "Ga", "N", "N", "N", "N", "N", "N", "N", "N", "Al", "Al", "Al", "Al", "Al", "Al", "Al", "Al", "N", "N", "N", "N", "N", "N", "N", "N", "Ga", "Ga", "Ga", "Ga", "Ga", "Ga", "Ga", "Ga", "N", "N", "N", "N", "N", "N", "N", "N", "Al", "Al", "Al", "Al", "Al", "Al", "Al", "Al", "N", "N", "N", "N", "N", "N", "N", "N", "Ga", "Ga", "Ga", "Ga", "Ga", "Ga", "Ga", "Ga", "N", "N", "N", "N", "N", "N", "N", "N", "Al", "Al", "Al", "Al", "Al", "Al", "Al", "Al", "N", "N", "N", "N", "N", "N", "N", "N", "Ga", "Ga", "Ga", "Ga", "Ga", "Ga", "Ga", "Ga", "Al", "N", "N", "N", "N", "N", "N", "N", "N", "Al", "Al", "Al", "Al", "Al", "Al", "Al", "N", "Ga", "N", "N", "N", "N", "Ga", "N", "N", "Ga", "N", "Ga", "Ga", "Ga", "Ga", "Ga", "N", "N", "N", "Nb", "N", "N", "N", "Nb", "Nb", "Nb", "Nb", "In", "N", "Nb", "Nb", "N", "In", "Nb", "Nb", "Nb", "In", "Nb", "Nb", "Nb", "In", "Nb", "Nb", "Nb", "In", "Nb", "Nb", "Nb", "In", "Nb", "Nb", "Nb", "In", "Nb", "Nb", "Nb", "In"], "cartesian_positions_angstrom": [[-1.498, 4.629, -15.315], [-6.373, 3.508, -14.949], [-0.266, 1.865, -14.904], [-6.584, 0.774, -14.854], [-3.241, 1.992, -14.793], [-9.779, 1.988, -14.714], [-11.591, 4.678, -14.204], [-3.911, 4.694, -13.731], [-10.241, 3.469, -13.159], [-9.138, 5.144, -12.781], [-7.664, 2.394, -12.654], [-4.717, 1.971, -12.598], [-1.421, 3.079, -12.541], [-1.462, 0.454, -12.438], [-11.356, 2.006, -12.382], [-6.375, 5.116, -12.366], [-9.461, 5.415, -10.677], [-0.072, 0.085, -10.642], [-3.03, 0.054, -10.629], [-4.701, 2.694, -10.586], [-11.055, 2.669, -10.457], [-1.582, 2.779, -10.483], [-7.876, 2.677, -10.447], [-6.276, 5.412, -10.378], [-11.078, 4.555, -9.995], [-4.589, 4.531, -9.922], [-3.132, 1.811, -9.844], [-9.441, 1.766, -9.855], [-7.922, 4.492, -9.824], [-6.276, 1.829, -9.812], [-1.559, 4.583, -9.779], [-0.061, 1.816, -9.757], [-11.026, 4.551, -7.986], [-4.682, 4.536, -7.949], [-9.444, 1.796, -7.913], [-3.141, 1.82, -7.899], [-7.884, 4.533, -7.899], [-6.278, 1.823, -7.882], [-0.016, 1.816, -7.853], [-1.563, 4.546, -7.864], [-6.278, 5.437, -7.345], [-11.007, 2.739, -7.337], [-7.87, 2.711, -7.309], [-9.459, 5.438, -7.319], [-4.709, 2.734, -7.309], [-3.146, 0.007, -7.298], [-12.566, 5.443, -7.292], [-1.583, 2.727, -7.279], [-9.444, -0.004, -5.439], [-11.008, 2.732, -5.45], [-6.289, 5.441, -5.454], [-7.868, 2.72, -5.433], [-3.149, 5.452, -5.426], [-4.718, 2.729, -5.431], [0.006, -0.001, -5.421], [-1.577, 2.728, -5.412], [-11.006, 4.537, -4.745], [-12.576, 1.821, -4.753], [-7.863, 4.54, -4.76], [-9.441, 1.815, -4.757], [-4.722, 4.542, -4.75], [-6.292, 1.81, -4.76], [-1.574, 4.546, -4.746], [-3.151, 1.819, -4.744], [-11.009, 4.54, -2.798], [-12.582, 1.816, -2.798], [-7.864, 4.54, -2.798], [-9.436, 1.816, -2.798], [-4.718, 4.54, -2.798], [-6.291, 1.816, -2.798], [-1.573, 4.54, -2.798], [-3.145, 1.816, -2.798], [-9.436, 0.0, -2.226], [-11.009, 2.724, -2.226], [-6.291, 5.448, -2.226], [-7.864, 2.724, -2.226], [-3.145, 5.448, -2.226], [-4.718, 2.724, -2.226], [0.0, 0.0, -2.226], [-1.573, 2.724, -2.226], [-9.436, 0.0, -0.334], [-11.009, 2.724, -0.334], [-6.291, 5.448, -0.334], [-7.864, 2.724, -0.334], [-3.145, 5.448, -0.334], [-4.718, 2.724, -0.334], [0.0, 0.0, -0.334], [-1.573, 2.724, -0.334], [-11.009, 4.54, 0.334], [-12.582, 1.816, 0.334], [-7.864, 4.54, 0.334], [-9.436, 1.816, 0.334], [-4.718, 4.54, 0.334], [-6.291, 1.816, 0.334], [-1.573, 4.54, 0.334], [-3.145, 1.816, 0.334], [-11.009, 4.54, 2.3], [-12.582, 1.816, 2.3], [-7.864, 4.54, 2.3], [-9.436, 1.816, 2.3], [-4.718, 4.54, 2.3], [-6.291, 1.816, 2.3], [-1.573, 4.54, 2.3], [-3.145, 1.816, 2.3], [-9.436, 0.0, 2.872], [-11.009, 2.724, 2.872], [-6.291, 5.448, 2.872], [-7.864, 2.724, 2.872], [-3.145, 5.448, 2.872], [-4.718, 2.724, 2.872], [0.0, 0.0, 2.872], [-1.573, 2.724, 2.872], [-9.429, -0.005, 4.765], [-11.001, 2.718, 4.769], [-6.298, 5.454, 4.787], [-7.859, 2.724, 4.79], [-3.155, 5.456, 4.772], [-4.726, 2.726, 4.788], [0.001, -0.002, 4.775], [-1.579, 2.725, 4.766], [-10.997, 4.537, 5.405], [-12.584, 1.824, 5.401], [-7.869, 4.542, 5.433], [-9.433, 1.802, 5.417], [-4.722, 4.549, 5.418], [-6.292, 1.816, 5.441], [-1.583, 4.541, 5.403], [-3.144, 1.823, 5.422], [-1.56, 2.743, 7.948], [-10.985, 4.529, 7.374], [-12.581, 1.83, 7.373], [-4.724, 4.56, 7.399], [-9.424, 1.78, 7.393], [-3.145, 1.84, 7.413], [-7.869, 4.533, 7.427], [-1.596, 4.545, 7.374], [-6.287, 1.813, 7.49], [-12.579, -0.009, 7.851], [-10.985, 2.71, 7.91], [-3.153, 0.022, 7.943], [-4.697, 2.768, 7.948], [-7.902, 2.724, 7.953], [-6.297, 5.411, 7.979], [-9.442, 5.431, 8.004], [-12.581, 5.419, 9.705], [-1.568, 4.654, 10.478], [-10.944, 2.682, 9.796], [-3.178, 0.057, 9.851], [-4.731, 2.814, 9.899], [-7.904, 2.709, 9.883], [-6.296, 1.824, 10.157], [-6.306, 5.414, 9.94], [-9.456, 5.393, 9.959], [-12.503, 1.743, 10.327], [-1.546, 2.733, 9.888], [-11.095, 4.475, 10.464], [-3.17, 1.868, 10.488], [-9.442, 1.767, 10.608], [-7.892, 4.487, 10.644], [-4.679, 4.609, 10.67], [-11.748, 4.21, 12.288], [-12.5, 1.57, 12.251], [-3.134, 2.211, 12.378], [-1.254, 3.145, 12.561], [-9.437, 1.812, 12.548], [-7.693, 4.199, 12.557], [-4.561, 4.917, 12.597], [-11.076, 2.668, 13.379], [-0.08, 5.502, 13.524], [-6.275, 4.994, 13.634], [-3.269, 0.78, 13.754], [-9.632, 5.405, 13.866], [-1.89, 4.662, 14.003], [-3.607, 3.515, 13.964], [-8.244, 2.803, 14.005], [-7.202, 1.101, 14.533], [-0.83, 2.299, 15.294], [-5.897, 2.424, 15.546], [-10.77, 3.823, 16.023], [-1.56, 5.008, 16.109], [-4.594, 5.036, 16.247], [-7.645, 5.109, 16.15], [-11.007, 1.093, 16.214], [-3.405, 2.227, 16.657], [-8.471, 2.441, 17.228], [-0.968, 2.372, 18.079], [-9.23, 5.168, 18.344], [-6.018, 3.706, 18.403], [-12.269, 5.074, 18.442], [-6.046, 1.025, 18.363], [-2.746, 5.075, 18.536], [-10.987, 2.352, 18.931], [-3.534, 2.35, 19.59], [-8.631, 2.368, 20.2], [-4.325, 5.071, 20.676], [-1.012, 3.705, 20.744], [-7.34, 5.078, 20.658], [-1.008, 1.015, 20.806], [-10.405, 5.152, 20.793], [-6.09, 2.346, 21.149], [-11.16, 2.419, 21.902]]}, "structure_relaxed_in_r2scan": {"lattice_angstrom": [[0.0, 5.448, 0.0], [-12.582, 0.0, 0.0], [-2.319, -1.974, 37.812]], "species": ["Nb", "Nb", "In", "Nb", "Nb", "Nb", "Nb", "In", "N", "Nb", "In", "Nb", "Nb", "Nb", "Nb", "Nb", "N", "N", "N", "N", "N", "N", "N", "N", "Ga", "Ga", "Ga", "Ga", "Ga", "Ga", "Ga", "Ga", "N", "N", "N", "N", "N", "N", "N", "N", "Al", "Al", "Al", "Al", "Al", "Al", "Al", "Al", "N", "N", "N", "N", "N", "N", "N", "N", "Ga", "Ga", "Ga", "Ga", "Ga", "Ga", "Ga", "Ga", "N", "N", "N", "N", "N", "N", "N", "N", "Al", "Al", "Al", "Al", "Al", "Al", "Al", "Al", "N", "N", "N", "N", "N", "N", "N", "N", "Ga", "Ga", "Ga", "Ga", "Ga", "Ga", "Ga", "Ga", "N", "N", "N", "N", "N", "N", "N", "N", "Al", "Al", "Al", "Al", "Al", "Al", "Al", "Al", "N", "N", "N", "N", "N", "N", "N", "N", "Ga", "Ga", "Ga", "Ga", "Ga", "Ga", "Ga", "Ga", "Al", "N", "N", "N", "N", "N", "N", "N", "N", "Al", "Al", "Al", "Al", "Al", "Al", "Al", "N", "Ga", "N", "N", "N", "N", "Ga", "N", "N", "Ga", "N", "Ga", "Ga", "Ga", "Ga", "Ga", "N", "N", "N", "Nb", "N", "N", "N", "Nb", "Nb", "Nb", "Nb", "In", "N", "Nb", "Nb", "N", "In", "Nb", "Nb", "Nb", "In", "Nb", "Nb", "Nb", "In", "Nb", "Nb", "Nb", "In", "Nb", "Nb", "Nb", "In", "Nb", "Nb", "Nb", "In", "Nb", "Nb", "Nb", "In"], "cartesian_positions_angstrom": [[-1.428, 4.321, -15.332], [-6.414, 3.182, -14.892], [-0.221, 1.565, -14.893], [-6.531, 0.403, -14.72], [-3.26, 1.688, -14.752], [-9.77, 1.651, -14.608], [-11.594, 4.301, -14.146], [-3.866, 4.37, -13.783], [-10.201, 3.212, -13.063], [-9.044, 4.837, -12.801], [-7.629, 2.03, -12.598], [-4.524, 1.541, -12.464], [-1.43, 2.89, -12.592], [-1.465, 0.273, -12.52], [-11.38, 1.714, -12.358], [-6.226, 4.634, -12.292], [-9.443, 5.388, -10.686], [-0.041, 0.099, -10.634], [-3.08, 0.104, -10.604], [-4.724, 2.698, -10.574], [-11.054, 2.638, -10.444], [-1.585, 2.801, -10.468], [-7.856, 2.645, -10.457], [-6.265, 5.415, -10.379], [-11.065, 4.515, -10.025], [-4.584, 4.53, -9.89], [-3.124, 1.857, -9.821], [-9.446, 1.745, -9.874], [-7.916, 4.486, -9.857], [-6.269, 1.808, -9.789], [-1.557, 4.606, -9.834], [-0.064, 1.83, -9.761], [-11.022, 4.54, -7.971], [-4.684, 4.534, -7.909], [-9.438, 1.786, -7.901], [-3.146, 1.828, -7.866], [-7.88, 4.522, -7.898], [-6.275, 1.814, -7.849], [-0.023, 1.817, -7.832], [-1.568, 4.555, -7.876], [-6.285, 5.428, -7.34], [-11.006, 2.73, -7.351], [-7.872, 2.704, -7.318], [-9.458, 5.427, -7.333], [-4.711, 2.731, -7.294], [-3.138, 0.011, -7.3], [-12.566, 5.442, -7.311], [-1.58, 2.738, -7.286], [-9.44, -0.009, -5.434], [-11.004, 2.727, -5.442], [-6.29, 5.437, -5.437], [-7.868, 2.715, -5.424], [-3.145, 5.45, -5.413], [-4.718, 2.726, -5.408], [0.008, -0.006, -5.419], [-1.574, 2.73, -5.403], [-11.005, 4.533, -4.757], [-12.574, 1.817, -4.767], [-7.866, 4.533, -4.766], [-9.442, 1.809, -4.767], [-4.72, 4.541, -4.754], [-6.294, 1.807, -4.765], [-1.569, 4.546, -4.752], [-3.146, 1.818, -4.751], [-11.009, 4.54, -2.798], [-12.582, 1.816, -2.798], [-7.864, 4.54, -2.798], [-9.436, 1.816, -2.798], [-4.718, 4.54, -2.798], [-6.291, 1.816, -2.798], [-1.573, 4.54, -2.798], [-3.145, 1.816, -2.798], [-9.436, 0.0, -2.226], [-11.009, 2.724, -2.226], [-6.291, 5.448, -2.226], [-7.864, 2.724, -2.226], [-3.145, 5.448, -2.226], [-4.718, 2.724, -2.226], [0.0, 0.0, -2.226], [-1.573, 2.724, -2.226], [-9.436, 0.0, -0.334], [-11.009, 2.724, -0.334], [-6.291, 5.448, -0.334], [-7.864, 2.724, -0.334], [-3.145, 5.448, -0.334], [-4.718, 2.724, -0.334], [0.0, 0.0, -0.334], [-1.573, 2.724, -0.334], [-11.009, 4.54, 0.334], [-12.582, 1.816, 0.334], [-7.864, 4.54, 0.334], [-9.436, 1.816, 0.334], [-4.718, 4.54, 0.334], [-6.291, 1.816, 0.334], [-1.573, 4.54, 0.334], [-3.145, 1.816, 0.334], [-11.009, 4.54, 2.3], [-12.582, 1.816, 2.3], [-7.864, 4.54, 2.3], [-9.436, 1.816, 2.3], [-4.718, 4.54, 2.3], [-6.291, 1.816, 2.3], [-1.573, 4.54, 2.3], [-3.145, 1.816, 2.3], [-9.436, 0.0, 2.872], [-11.009, 2.724, 2.872], [-6.291, 5.448, 2.872], [-7.864, 2.724, 2.872], [-3.145, 5.448, 2.872], [-4.718, 2.724, 2.872], [0.0, 0.0, 2.872], [-1.573, 2.724, 2.872], [-9.427, -0.005, 4.76], [-10.997, 2.719, 4.759], [-6.299, 5.454, 4.777], [-7.859, 2.724, 4.78], [-3.155, 5.456, 4.76], [-4.728, 2.726, 4.774], [0.004, -0.004, 4.762], [-1.576, 2.724, 4.754], [-10.995, 4.535, 5.419], [-12.579, 1.821, 5.408], [-7.868, 4.54, 5.448], [-9.432, 1.802, 5.434], [-4.724, 4.547, 5.428], [-6.293, 1.815, 5.454], [-1.581, 4.542, 5.407], [-3.146, 1.824, 5.426], [-1.558, 2.743, 7.95], [-10.987, 4.525, 7.37], [-12.577, 1.824, 7.353], [-4.727, 4.559, 7.389], [-9.428, 1.784, 7.395], [-3.148, 1.839, 7.386], [-7.872, 4.53, 7.425], [-1.591, 4.549, 7.35], [-6.29, 1.812, 7.458], [-12.58, -0.011, 7.881], [-10.994, 2.708, 7.947], [-3.148, 0.021, 7.958], [-4.699, 2.762, 7.964], [-7.899, 2.72, 7.986], [-6.298, 5.416, 8.003], [-9.444, 5.43, 8.035], [-12.576, 5.413, 9.719], [-1.58, 4.655, 10.535], [-10.956, 2.679, 9.819], [-3.182, 0.064, 9.834], [-4.729, 2.81, 9.885], [-7.901, 2.709, 9.9], [-6.288, 1.831, 10.228], [-6.31, 5.423, 9.941], [-9.452, 5.391, 9.964], [-12.524, 1.737, 10.377], [-1.534, 2.734, 9.832], [-11.096, 4.476, 10.51], [-3.142, 1.874, 10.496], [-9.451, 1.765, 10.643], [-7.886, 4.492, 10.688], [-4.674, 4.613, 10.677], [-11.666, 4.242, 12.343], [-12.572, 1.554, 12.3], [-3.06, 2.195, 12.369], [-1.226, 3.14, 12.601], [-9.475, 1.845, 12.56], [-7.707, 4.253, 12.59], [-4.582, 4.861, 12.581], [-11.074, 2.656, 13.486], [-0.07, 5.458, 13.593], [-6.22, 5.066, 13.717], [-3.354, 0.848, 13.842], [-9.653, 5.46, 13.898], [-1.911, 4.702, 14.07], [-3.637, 3.552, 14.001], [-8.232, 2.895, 14.013], [-7.325, 1.139, 14.531], [-0.854, 2.397, 15.314], [-5.887, 2.353, 15.556], [-10.777, 3.891, 16.08], [-1.621, 5.115, 16.161], [-4.682, 5.046, 16.278], [-7.68, 5.143, 16.154], [-11.002, 1.156, 16.293], [-3.45, 2.266, 16.717], [-8.468, 2.478, 17.27], [-1.016, 2.377, 18.115], [-9.252, 5.198, 18.368], [-6.067, 3.745, 18.515], [-12.31, 5.1, 18.472], [-6.074, 1.055, 18.432], [-2.787, 5.123, 18.569], [-11.044, 2.373, 18.969], [-3.586, 2.408, 19.608], [-8.715, 2.431, 20.254], [-4.415, 5.156, 20.651], [-1.114, 3.761, 20.746], [-7.453, 5.144, 20.723], [-1.078, 1.073, 20.776], [-10.515, 5.242, 20.86], [-6.176, 2.401, 21.122], [-11.267, 2.499, 21.931]]}}], "notes_on_the_results": {"notes": ["in cell 1 one or more of the contact's atoms have at least four N neighbours, as in their nitride, which the mixed layer's thickness can miss; the barrier is that of this reacted interface", "in cell 1 the two interfaces together hold much more N than the semiconductor's formula gives, as the search could add and remove atoms; a real contact with less N to draw on could have another barrier", "in its cell the two crystals have mixed, so the interface isn't abrupt: the barrier there is that of the mixed layer found, and not of the contact's own crystal and face, and the interface energy includes the heat of that reaction, as far as this thin cell and short search let it go", "the search could add or remove atoms at the chemical potentials given, as if from a reservoir, and the interface energy includes what that gained; had the two crystals been their only source, with pure elements left over or the alloy's proportions shifted, the same cells would give 0.89 J/m², or less if those elements reacted in turn"]}, "run_times": ["structure search with the learned potential PET-MAD (201 atoms): 1,464 s on 16 vCPUs (AMD EPYC).", "r²SCAN relaxation in our DFT code (201 atoms): 1,001 s on 16 vCPUs (AMD EPYC).", "r²SCAN single point in our DFT code (201 atoms): 2,126 s on 16 vCPUs (Intel Xeon)."]}